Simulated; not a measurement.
{"series": "Ca on In in InP", "what_changes": "the dopant's concentration, and with it the shape of its ordered array", "about": "These values are gathered from the members' own records, and the series may have further members that aren't given here. A pair of members is compared in the methods that have both. The methods disagree on it if two put it in opposite orders, each by more than any stated margin, and it's otherwise too close to tell if one is within that margin. Signs are counted likewise. A percentage is null where the mean size is within the margin. Agreement between methods doesn't show that they're right.", "quantities": [{"quantity": "free electrons for each dopant, with holes negative", "methods_and_checks": ["Plane-wave PAW calculations in VASP 6.6.1 (our patched build) of ordered supercells with the undoped lattice, on r²SCAN's structures (with rVV10 in a layered host), with no spin–orbit coupling. Our own script unfolds their bands onto the host's."], "members": [{"member": "1.56% of the In sites (3.1×10²⁰ cm⁻³)", "r²SCAN": -1.0, "TASK": -1.0, "LAK": -1.0}, {"member": "3.12% of the In sites (6.1×10²⁰ cm⁻³)", "HSE06": -1.0, "r²SCAN": -1.0, "TASK": -1.0, "LAK": -1.0}, {"member": "6.25% of the In sites (1.2×10²¹ cm⁻³)", "HSE06": -1.0, "r²SCAN": -1.0, "TASK": -1.0, "LAK": -1.0}], "agreement": {"margin": 0.15, "all methods": {"on_each_member's_sign": {"agree": 3, "disagree": 0}, "on_each_pair's_order": {"agree": 0, "disagree": 0, "too_close_to_tell": 3}}, "TASK against r²SCAN": {"on_each_member's_sign": {"agree": 3, "disagree": 0}, "on_each_pair's_order": {"agree": 0, "disagree": 0, "too_close_to_tell": 3}, "mean_difference": 0.0, "mean_absolute_difference_as_percent_of_the_mean_size": 0.0, "mean_absolute_difference_in_changes_between_members_as_percent_of_their_mean_size": null}, "LAK against r²SCAN": {"on_each_member's_sign": {"agree": 3, "disagree": 0}, "on_each_pair's_order": {"agree": 0, "disagree": 0, "too_close_to_tell": 3}, "mean_difference": 0.0, "mean_absolute_difference_as_percent_of_the_mean_size": 0.0, "mean_absolute_difference_in_changes_between_members_as_percent_of_their_mean_size": null}, "HSE06 against r²SCAN": {"on_each_member's_sign": {"agree": 2, "disagree": 0}, "on_each_pair's_order": {"agree": 0, "disagree": 0, "too_close_to_tell": 1}, "mean_difference": 0.0, "mean_absolute_difference_as_percent_of_the_mean_size": 0.0, "mean_absolute_difference_in_changes_between_members_as_percent_of_their_mean_size": null}}}, {"quantity": "the change in the gap between the host's band edges, at the undoped lattice, in eV", "methods_and_checks": ["Plane-wave PAW calculations in VASP 6.6.1 (our patched build) of ordered supercells with the undoped lattice, on r²SCAN's structures (with rVV10 in a layered host), with no spin–orbit coupling. Our own script unfolds their bands onto the host's. None of these functionals has the carriers' dynamical screening, which narrows a real doped crystal's gap, and only the hybrid has part of their exchange. The gap's narrowing by carriers missed our check: for Si in β-Ga₂O₃ and Zn in GaAs, HSE06 gave only about 12% of that inferred from measurements, and the meta-GGAs about 5%. For 11 isovalent dopants in tetrahedral hosts and In₂O₃, HSE06's change of gap, with the lattice free, always had the measured sign, and a median error of 0.02 eV, or 18% (15 to 34% in the meta-GGAs). It missed our check on the differences between one host's dopants. The array's shape matters. For 147 dopants in two shapes of cell, scaled to one concentration, r²SCAN's change of gap differed by a median of 0.012 eV (28% of it), and for one in ten by over 0.04 eV, or more than its own size. The edges are the host's own, at Γ and at Γ, and each is the mean of any states that the dopant splits, at one k-point of the cell. Its own states, a split-off one or another valley may lie further into the gap."], "members": [{"member": "1.56% of the In sites (3.1×10²⁰ cm⁻³)", "r²SCAN": 0.022, "TASK": 0.016, "LAK": 0.016}, {"member": "3.12% of the In sites (6.1×10²⁰ cm⁻³)", "HSE06": 0.046, "r²SCAN": 0.059, "TASK": 0.048, "LAK": 0.048}, {"member": "6.25% of the In sites (1.2×10²¹ cm⁻³)", "HSE06": 0.151, "r²SCAN": 0.163, "TASK": 0.155, "LAK": 0.141}], "agreement": {"margin": 0.01, "all methods": {"on_each_member's_sign": {"agree": 3, "disagree": 0}, "on_each_pair's_order": {"agree": 3, "disagree": 0}}, "TASK against r²SCAN": {"on_each_member's_sign": {"agree": 3, "disagree": 0}, "on_each_pair's_order": {"agree": 3, "disagree": 0}, "mean_difference": -0.00833, "mean_absolute_difference_as_percent_of_the_mean_size": 10.2, "mean_absolute_difference_in_changes_between_members_as_percent_of_their_mean_size": 3.5}, "LAK against r²SCAN": {"on_each_member's_sign": {"agree": 3, "disagree": 0}, "on_each_pair's_order": {"agree": 3, "disagree": 0}, "mean_difference": -0.013, "mean_absolute_difference_as_percent_of_the_mean_size": 16.0, "mean_absolute_difference_in_changes_between_members_as_percent_of_their_mean_size": 11.3}, "HSE06 against r²SCAN": {"on_each_member's_sign": {"agree": 2, "disagree": 0}, "on_each_pair's_order": {"agree": 1, "disagree": 0}, "mean_difference": -0.0125, "mean_absolute_difference_as_percent_of_the_mean_size": 11.3, "mean_absolute_difference_in_changes_between_members_as_percent_of_their_mean_size": 1.0}}}, {"quantity": "the change in the gap once the lattice is free, in eV", "methods_and_checks": ["Plane-wave PAW calculations in VASP 6.6.1 (our patched build) of ordered supercells with the undoped lattice, on r²SCAN's structures (with rVV10 in a layered host), with no spin–orbit coupling. Our own script unfolds their bands onto the host's. None of these functionals has the carriers' dynamical screening, which narrows a real doped crystal's gap, and only the hybrid has part of their exchange. The gap's narrowing by carriers missed our check: for Si in β-Ga₂O₃ and Zn in GaAs, HSE06 gave only about 12% of that inferred from measurements, and the meta-GGAs about 5%. For 11 isovalent dopants in tetrahedral hosts and In₂O₃, HSE06's change of gap, with the lattice free, always had the measured sign, and a median error of 0.02 eV, or 18% (15 to 34% in the meta-GGAs). It missed our check on the differences between one host's dopants. The array's shape matters. For 147 dopants in two shapes of cell, scaled to one concentration, r²SCAN's change of gap differed by a median of 0.012 eV (28% of it), and for one in ten by over 0.04 eV, or more than its own size. The edges are the host's own, at Γ and at Γ, and each is the mean of any states that the dopant splits, at one k-point of the cell. Its own states, a split-off one or another valley may lie further into the gap. To that is added the undoped host's change of gap, in r²SCAN, under the strain that would free the doped cell."], "members": [{"member": "1.56% of the In sites (3.1×10²⁰ cm⁻³)", "r²SCAN": 0.0, "TASK": -0.006, "LAK": -0.007}, {"member": "3.12% of the In sites (6.1×10²⁰ cm⁻³)", "HSE06": 0.001, "r²SCAN": 0.014, "TASK": 0.003, "LAK": 0.004}, {"member": "6.25% of the In sites (1.2×10²¹ cm⁻³)", "HSE06": 0.061, "r²SCAN": 0.073, "TASK": 0.064, "LAK": 0.05}], "agreement": {"margin": 0.01, "all methods": {"on_each_member's_sign": {"agree": 1, "disagree": 0, "too_close_to_tell": 2}, "on_each_pair's_order": {"agree": 2, "disagree": 0, "too_close_to_tell": 1}}, "TASK against r²SCAN": {"on_each_member's_sign": {"agree": 1, "disagree": 0, "too_close_to_tell": 2}, "on_each_pair's_order": {"agree": 2, "disagree": 0, "too_close_to_tell": 1}, "mean_difference": -0.00867, "mean_absolute_difference_as_percent_of_the_mean_size": 29.9, "mean_absolute_difference_in_changes_between_members_as_percent_of_their_mean_size": 6.8}, "LAK against r²SCAN": {"on_each_member's_sign": {"agree": 1, "disagree": 0, "too_close_to_tell": 2}, "on_each_pair's_order": {"agree": 3, "disagree": 0}, "mean_difference": -0.0133, "mean_absolute_difference_as_percent_of_the_mean_size": 46.0, "mean_absolute_difference_in_changes_between_members_as_percent_of_their_mean_size": 21.9}, "HSE06 against r²SCAN": {"on_each_member's_sign": {"agree": 1, "disagree": 0, "too_close_to_tell": 1}, "on_each_pair's_order": {"agree": 1, "disagree": 0}, "mean_difference": -0.0125, "mean_absolute_difference_as_percent_of_the_mean_size": 28.7, "mean_absolute_difference_in_changes_between_members_as_percent_of_their_mean_size": 1.7}}}, {"quantity": "the Fermi level's depth into the valence band, in eV", "methods_and_checks": ["Plane-wave PAW calculations in VASP 6.6.1 (our patched build) of ordered supercells with the undoped lattice, on r²SCAN's structures (with rVV10 in a layered host), with no spin–orbit coupling. Our own script unfolds their bands onto the host's. The rise of the absorption edge, or of the Fermi level over the valence edge, missed our check: for 10 donors in oxides and GaN, HSE06's was always above the measured one, by a median of 0.24 eV, or 82%, and the meta-GGAs' by 0.23 to 0.29 eV. It had the right order in 39 of the 41 pairs of one lab's samples that differ by over 0.05 eV. Between two shapes of cell, for 120 donors and acceptors in r²SCAN, the dopant's effect on the Fermi level differed by a median of 0.006 eV (2% of its depth), and for one in ten by over 0.04 eV (9%). Its effect on the mass differed by under 4% of the mass for nine in ten."], "members": [{"member": "1.56% of the In sites (3.1×10²⁰ cm⁻³)", "r²SCAN": 0.098, "TASK": 0.102, "LAK": 0.091}, {"member": "3.12% of the In sites (6.1×10²⁰ cm⁻³)", "HSE06": 0.16, "r²SCAN": 0.146, "TASK": 0.152, "LAK": 0.136}, {"member": "6.25% of the In sites (1.2×10²¹ cm⁻³)", "HSE06": 0.231, "r²SCAN": 0.206, "TASK": 0.217, "LAK": 0.193}], "agreement": {"margin": 0.03, "all methods": {"on_each_member's_sign": {"agree": 3, "disagree": 0}, "on_each_pair's_order": {"agree": 3, "disagree": 0}}, "TASK against r²SCAN": {"on_each_member's_sign": {"agree": 3, "disagree": 0}, "on_each_pair's_order": {"agree": 3, "disagree": 0}, "mean_difference": 0.007, "mean_absolute_difference_as_percent_of_the_mean_size": 4.7, "mean_absolute_difference_in_changes_between_members_as_percent_of_their_mean_size": 6.5}, "LAK against r²SCAN": {"on_each_member's_sign": {"agree": 3, "disagree": 0}, "on_each_pair's_order": {"agree": 3, "disagree": 0}, "mean_difference": -0.01, "mean_absolute_difference_as_percent_of_the_mean_size": 6.7, "mean_absolute_difference_in_changes_between_members_as_percent_of_their_mean_size": 5.6}, "HSE06 against r²SCAN": {"on_each_member's_sign": {"agree": 2, "disagree": 0}, "on_each_pair's_order": {"agree": 1, "disagree": 0}, "mean_difference": 0.0195, "mean_absolute_difference_as_percent_of_the_mean_size": 11.1, "mean_absolute_difference_in_changes_between_members_as_percent_of_their_mean_size": 18.3}}}, {"quantity": "the holes' optical mass, in free electron masses", "methods_and_checks": ["Plane-wave PAW calculations in VASP 6.6.1 (our patched build) of ordered supercells with the undoped lattice, on r²SCAN's structures (with rVV10 in a layered host), with no spin–orbit coupling. Our own script unfolds their bands onto the host's. The masses missed our check against measured plasma energies: for 10 pairs of host and dopant, HSE06's median error was 32%, and the meta-GGAs' 19 to 34%. In HSE06, Mo in In₂O₃ got no mass, and counts as a miss. P in Ge was within 1%, Sn in In₂O₃ about 10% too light, C in GaAs 45% too heavy, and Nb in SrTiO₃ 65% too light. Two labs' masses for Al in ZnO themselves differ by a factor of 1.8. Between two shapes of cell, for 120 donors and acceptors in r²SCAN, the dopant's effect on the Fermi level differed by a median of 0.006 eV (2% of its depth), and for one in ten by over 0.04 eV (9%). Its effect on the mass differed by under 4% of the mass for nine in ten."], "members": [{"member": "1.56% of the In sites (3.1×10²⁰ cm⁻³)", "r²SCAN": 0.564, "TASK": 0.557, "LAK": 0.622}, {"member": "3.12% of the In sites (6.1×10²⁰ cm⁻³)", "HSE06": 0.564, "r²SCAN": 0.607, "TASK": 0.593, "LAK": 0.659}, {"member": "6.25% of the In sites (1.2×10²¹ cm⁻³)", "HSE06": 0.671, "r²SCAN": 0.741, "TASK": 0.719, "LAK": 0.795}], "agreement": {"margin": 0.05, "all methods": {"on_each_member's_sign": {"agree": 3, "disagree": 0}, "on_each_pair's_order": {"agree": 2, "disagree": 0, "too_close_to_tell": 1}}, "TASK against r²SCAN": {"on_each_member's_sign": {"agree": 3, "disagree": 0}, "on_each_pair's_order": {"agree": 2, "disagree": 0, "too_close_to_tell": 1}, "mean_difference": -0.0143, "mean_absolute_difference_as_percent_of_the_mean_size": 2.2, "mean_absolute_difference_in_changes_between_members_as_percent_of_their_mean_size": 8.5}, "LAK against r²SCAN": {"on_each_member's_sign": {"agree": 3, "disagree": 0}, "on_each_pair's_order": {"agree": 2, "disagree": 0, "too_close_to_tell": 1}, "mean_difference": 0.0547, "mean_absolute_difference_as_percent_of_the_mean_size": 8.6, "mean_absolute_difference_in_changes_between_members_as_percent_of_their_mean_size": 3.4}, "HSE06 against r²SCAN": {"on_each_member's_sign": {"agree": 2, "disagree": 0}, "on_each_pair's_order": {"agree": 1, "disagree": 0}, "mean_difference": -0.0565, "mean_absolute_difference_as_percent_of_the_mean_size": 8.4, "mean_absolute_difference_in_changes_between_members_as_percent_of_their_mean_size": 20.1}}}, {"quantity": "the holes' optical mass over that of the undoped host's rigid bands with as many, less one, in %", "methods_and_checks": ["Plane-wave PAW calculations in VASP 6.6.1 (our patched build) of ordered supercells with the undoped lattice, on r²SCAN's structures (with rVV10 in a layered host), with no spin–orbit coupling. Our own script unfolds their bands onto the host's. Between two shapes of cell, for 120 donors and acceptors in r²SCAN, the dopant's effect on the Fermi level differed by a median of 0.006 eV (2% of its depth), and for one in ten by over 0.04 eV (9%). Its effect on the mass differed by under 4% of the mass for nine in ten."], "members": [{"member": "1.56% of the In sites (3.1×10²⁰ cm⁻³)", "r²SCAN": 16.0, "TASK": 17.0, "LAK": 18.0}, {"member": "3.12% of the In sites (6.1×10²⁰ cm⁻³)", "HSE06": 16.0, "r²SCAN": 21.0, "TASK": 21.0, "LAK": 22.0}, {"member": "6.25% of the In sites (1.2×10²¹ cm⁻³)", "HSE06": 30.0, "r²SCAN": 39.0, "TASK": 40.0, "LAK": 40.0}], "agreement": {"margin": 8.0, "all methods": {"on_each_member's_sign": {"agree": 3, "disagree": 0}, "on_each_pair's_order": {"agree": 2, "disagree": 0, "too_close_to_tell": 1}}, "TASK against r²SCAN": {"on_each_member's_sign": {"agree": 3, "disagree": 0}, "on_each_pair's_order": {"agree": 2, "disagree": 0, "too_close_to_tell": 1}, "mean_difference": 0.667, "mean_absolute_difference_as_percent_of_the_mean_size": 2.6, "mean_absolute_difference_in_changes_between_members_as_percent_of_their_mean_size": 4.3}, "LAK against r²SCAN": {"on_each_member's_sign": {"agree": 3, "disagree": 0}, "on_each_pair's_order": {"agree": 2, "disagree": 0, "too_close_to_tell": 1}, "mean_difference": 1.33, "mean_absolute_difference_as_percent_of_the_mean_size": 5.3, "mean_absolute_difference_in_changes_between_members_as_percent_of_their_mean_size": 4.3}, "HSE06 against r²SCAN": {"on_each_member's_sign": {"agree": 2, "disagree": 0}, "on_each_pair's_order": {"agree": 1, "disagree": 0}, "mean_difference": -7.0, "mean_absolute_difference_as_percent_of_the_mean_size": 23.3, "mean_absolute_difference_in_changes_between_members_as_percent_of_their_mean_size": 22.2}}}, {"quantity": "the rise of the vertical absorption edge with holes, at the undoped lattice, in eV", "methods_and_checks": ["Plane-wave PAW calculations in VASP 6.6.1 (our patched build) of ordered supercells with the undoped lattice, on r²SCAN's structures (with rVV10 in a layered host), with no spin–orbit coupling. Our own script unfolds their bands onto the host's. None of these functionals has the carriers' dynamical screening, which narrows a real doped crystal's gap, and only the hybrid has part of their exchange. The rise of the absorption edge, or of the Fermi level over the valence edge, missed our check: for 10 donors in oxides and GaN, HSE06's was always above the measured one, by a median of 0.24 eV, or 82%, and the meta-GGAs' by 0.23 to 0.29 eV. It had the right order in 39 of the 41 pairs of one lab's samples that differ by over 0.05 eV."], "members": [{"member": "1.56% of the In sites (3.1×10²⁰ cm⁻³)", "r²SCAN": 0.212, "TASK": 0.203, "LAK": 0.188}, {"member": "3.12% of the In sites (6.1×10²⁰ cm⁻³)", "HSE06": 0.35, "r²SCAN": 0.345, "TASK": 0.332, "LAK": 0.311}, {"member": "6.25% of the In sites (1.2×10²¹ cm⁻³)", "HSE06": 0.603, "r²SCAN": 0.586, "TASK": 0.573, "LAK": 0.529}], "agreement": {"margin": 0.03, "all methods": {"on_each_member's_sign": {"agree": 3, "disagree": 0}, "on_each_pair's_order": {"agree": 3, "disagree": 0}}, "TASK against r²SCAN": {"on_each_member's_sign": {"agree": 3, "disagree": 0}, "on_each_pair's_order": {"agree": 3, "disagree": 0}, "mean_difference": -0.0117, "mean_absolute_difference_as_percent_of_the_mean_size": 3.1, "mean_absolute_difference_in_changes_between_members_as_percent_of_their_mean_size": 1.1}, "LAK against r²SCAN": {"on_each_member's_sign": {"agree": 3, "disagree": 0}, "on_each_pair's_order": {"agree": 3, "disagree": 0}, "mean_difference": -0.0383, "mean_absolute_difference_as_percent_of_the_mean_size": 10.1, "mean_absolute_difference_in_changes_between_members_as_percent_of_their_mean_size": 8.8}, "HSE06 against r²SCAN": {"on_each_member's_sign": {"agree": 2, "disagree": 0}, "on_each_pair's_order": {"agree": 1, "disagree": 0}, "mean_difference": 0.011, "mean_absolute_difference_as_percent_of_the_mean_size": 2.4, "mean_absolute_difference_in_changes_between_members_as_percent_of_their_mean_size": 5.0}}}, {"quantity": "the lattice's mean linear strain over the dopants' density, in Å³", "methods_and_checks": ["r²SCAN in VASP 6.6.1 (our patched build): the stress of an ordered supercell, relaxed at the undoped lattice, over the host's stiffness. Against measured lattices, for 17 dopants in Si, Ge, diamond, GaAs, GaSb and two oxides, the median error in the strain over the dopants' density was 0.25 Å³, or 9%, with every sign right, which passed our check. In those oxides, Nb's in SrTiO₃ was 1% too large, and Sn's in In₂O₃ 37% too small. It has no layered host."], "members": [{"member": "1.56% of the In sites (3.1×10²⁰ cm⁻³)", "r²SCAN": 4.16}, {"member": "3.12% of the In sites (6.1×10²⁰ cm⁻³)", "r²SCAN": 4.16}, {"member": "6.25% of the In sites (1.2×10²¹ cm⁻³)", "r²SCAN": 4.22}]}]}